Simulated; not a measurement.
{"case": "Cu as an interstitial at the interface of CoSi₂(001) on Si(001), sevenfold", "method": "The results below are calculated by density functional theory, and not measured. Each follows the name of its functional. The learned potential PET-MAD relaxed 151 starting structures. From its lowest, the roomiest holes, forms found in other regions and displacements of the best, r²SCAN in our DFT code (PAW, 500 eV, Gaussian smearing of 0.1 eV) relaxed 30 to 0.02 eV/Å on a shifted 3×3 k-mesh, and gave the listed sites' values on 6×6. The slab has a dipole correction. Its two ends are held, at the distance that PET-MAD's relaxation or else the clean cell gave, unless r²SCAN's stress across it was over 0.3 GPa and so reset that. HSE06, also in our DFT code, ran on the whole cell at r²SCAN's structures. Its value is its difference from r²SCAN on 4×4, added to r²SCAN's. Taking that on 3×3 instead moves the energies and shifts that are given by up to 0.08 eV. For 3 of HSE06's sites our DFT code warned that a state with a gap or unpaired electrons might lie lower, which wasn't pursued. Band edges are the bulk crystal's in the same functional, placed in the cell by the potential at its atoms. For the lower density, only each region's lowest site, and any undistorted rival of a distorted one, were relaxed again by r²SCAN in a wider cell, with spin where they had it and values on 3×3. The meshes leave a change of under about 0.03 eV between the densities unresolved. A site has spin only where a moment is given. Nothing has spin–orbit coupling.", "check_against_measurements": "This method failed its check against measurements: r²SCAN missed 14 segregation and partition energies at silicides and germanides by 0.46 eV (root mean square), against 0.28 eV for guessing zero, though nearly all of those rest on one study each and about half weren't at equilibrium. Its shifts at the lowest site missed 22 measured changes in the effective barrier, mostly at unknown densities of dopant, by 0.26 eV, against 0.29 eV for guessing no change, and had the right sign for only 11 of the 15 that were 0.1 eV or more. No measurement tested the segregation energy from the semiconductor's interior, which site is lowest, the barriers themselves, or any value in HSE06 or at the lower density.", "numerical_checks": "In 24 cases at contacts, r²SCAN single points in VASP came within 0.08 eV of our DFT code's for one segregation energy each and any shift, and a finer k-mesh moved those by up to 0.04 eV. A longer search found no lower site for that energy but for a form of Se in Si that only a dense sheet can take. A slab thinner by a fifth moved four dopants' energies at one contact by up to 0.07 eV from the semiconductor's interior and 0.13 eV from the metal's.", "limits": "This is one ordered interface at 0 K, with one dopant atom in each cell. It has no steps, dislocations, vacancies, clusters or second phases, which can dominate a real sample, and nothing tests whether so much of the dopant would dissolve.", "interface": "Calculated figures here are r²SCAN's, unless another method is named. CoSi₂ (fluorite type, space group Fm-3m, with a = 5.32 Å before straining) is laid with its (001) face on Si(001), and its [1 0 0] direction along the semiconductor's [1 0 0]. The semiconductor has r²SCAN's own lattice, and the contact is strained to fit it, by +2.4% both along that direction and across it. That leaves it under a mean tension of 3.8 GPa, which a relaxed film lacks. That stress lowers a dopant's energy inside the contact by about 0.12 eV for each 5 Å³ that it adds, and does the opposite for one that shrinks the crystal. The Si ends in a plane of 4 Si, with 2 bonds between those atoms. The next plane has 4 Co, and the one over it 8 Si. The bonds from the semiconductor to the contact, up to 1.2 times the sum of the covalent radii, are 12 Si–Co of 2.31 to 2.33 Å and 4 Si–Si of 2.48 Å. Each Co atom at the interface has seven Si neighbours. The slab has 30 Å of the semiconductor under 14 Å of the contact. The contact's far face is held on the strained crystal's sites, and is bare. Hydrogen closes every bond of the semiconductor's far face. The learned potential PET-MAD searched over where each crystal ends and how the two lie, with single atoms of Co and Si added or removed, and r²SCAN relaxed 10 of its lowest structures. This one was picked for its whole plane of sevenfold Co, and lay about 0.1 J/m² over the lowest. Short anneals with that potential then found no lower arrangement of the same atoms. The search may have missed a lower structure, and kept only abrupt ones, so any mixing or further reaction of the two crystals is left out. The structure wasn't compared with a measured one.", "definitions": "The segregation energy is that of the cell with Cu on the lowest site found at the interface, less that with it on the lowest found in one side's interior, both as an interstitial. It is negative where the dopant prefers the interface, which reaches from about 3.8 Å under the boundary to 3.8 Å over it. The boundary is the height at which Si, below, meets CoSi₂. The energies in sites count from that lowest site at the interface. Every cell is neutral and has one dopant, so in an interior too the dopants form a sheet. Its carriers can pass to the other side, 1 to 2 nm away, so that reference isn't a bulk crystal's at a set Fermi level. The shift is the doped cell's barrier for electrons less the clean cell's, from the electrostatic potential at the deep atoms of each side, so that it includes any band bending in the first 1 to 2 nm. The barrier for holes changes by as much the other way. A barrier lies between the Fermi level and a band edge of bulk Si, and is negative where the Fermi level is in that band. Cu was also tried in place of Co or Si, with DFT only where the potential put that near the lowest. Sites that replace different atoms are compared at the chemical potentials that the crystals Si and CoSi₂ set.", "warnings": ["In r²SCAN the fit leaves CoSi₂ under a mean tension of 3.8 GPa, which can move a misfitting dopant's energy there by tenths of an eV from a relaxed film's.", "Some of these results are doubtful; see the notes after them."], "dopant_density_in_1e14_per_cm2": 1.69, "segregation_energy_eV": {"from the interior of Si": {"r2SCAN": -1.83, "HSE06": -2.02}, "from the interior of CoSi₂": {"r2SCAN": -1.28, "HSE06": -1.33}}, "electron_barrier_shift_eV": {"r2SCAN": 0.0, "HSE06": -0.01}, "lowest_site_at_the_interface": {"relaxed_in": "r2SCAN", "place": "the interface", "sort": "as an interstitial", "height_over_the_boundary_A": 0.4, "neighbours": "6 Si at 2.48 to 2.80 Å and 5 Co at 2.66 to 2.67 Å"}, "partition_energy_eV": {"inside CoSi₂ less inside Si": {"r2SCAN": -0.54, "HSE06": -0.69}}, "barriers_eV": {"r2SCAN": {"clean": {"for electrons": 0.49, "for holes": 0.28}, "doped": {"for electrons": 0.49, "for holes": 0.28}}, "HSE06": {"clean": {"for electrons": 0.68, "for holes": 0.47}, "doped": {"for electrons": 0.67, "for holes": 0.48}}}, "at_a_lower_density_in_r2SCAN": {"dopant_density_in_1e14_per_cm2": 0.84, "segregation_energy_eV": {"from the interior of Si": -1.82, "from the interior of CoSi₂": -1.1}, "electron_barrier_shift_eV": 0.0, "neighbours_at_the_interface": "6 Si at 2.49 to 2.84 Å and 5 Co at 2.63 to 2.66 Å"}, "over_all_sorts_of_site_in_r2SCAN": {"lowest_sort": {"at the interface": "in place of Co", "inside Si": "as an interstitial", "inside CoSi₂": "in place of Co"}, "segregation_energy_eV": {"from the interior of Si": -2.23, "from the interior of CoSi₂": -0.46}, "electron_barrier_shift_eV": -0.1}, "sites": [{"relaxed_in": "r2SCAN", "place": "the interior of Si", "sort": "as an interstitial", "height_over_the_boundary_A": -16.8, "neighbours": "10 Si at 2.41 to 2.77 Å", "counts_as_the_interface": false, "energy_eV": {"r2SCAN": 1.86}, "raises_the_upper_ends_levels_against_the_lowers_by_eV": {"r2SCAN": 0.55}}, {"relaxed_in": "r2SCAN", "place": "the interior of Si", "sort": "as an interstitial", "height_over_the_boundary_A": -12.7, "neighbours": "10 Si at 2.41 to 2.79 Å", "counts_as_the_interface": false, "energy_eV": {"r2SCAN": 1.83, "HSE06": 2.02}, "raises_the_upper_ends_levels_against_the_lowers_by_eV": {"r2SCAN": 0.5}}, {"relaxed_in": "r2SCAN", "place": "the interface", "sort": "as an interstitial", "height_over_the_boundary_A": -4.6, "neighbours": "10 Si at 2.40 to 2.84 Å", "counts_as_the_interface": true, "energy_eV": {"r2SCAN": 1.58}, "electron_barrier_shift_eV": {"r2SCAN": -0.44}}, {"relaxed_in": "r2SCAN", "place": "the interface", "sort": "as an interstitial", "height_over_the_boundary_A": -0.7, "neighbours": "4 Si at 2.38 to 2.60 Å and 2 Co at 2.42 Å", "counts_as_the_interface": true, "energy_eV": {"r2SCAN": 0.29}, "electron_barrier_shift_eV": {"r2SCAN": -0.13}}, {"relaxed_in": "r2SCAN", "place": "the interface", "sort": "as an interstitial", "height_over_the_boundary_A": 0.4, "neighbours": "6 Si at 2.48 to 2.80 Å and 5 Co at 2.66 to 2.67 Å", "counts_as_the_interface": true, "energy_eV": {"r2SCAN": 0.0, "HSE06": 0.0}, "electron_barrier_shift_eV": {"r2SCAN": 0.0, "HSE06": -0.01}}, {"relaxed_in": "r2SCAN", "place": "the first atomic layer of CoSi₂", "sort": "in place of Co", "height_over_the_boundary_A": 0.5, "neighbours": "7 Si at 2.39 to 2.50 Å", "replaces_atom": 101, "counts_as_the_interface": true, "energy_eV": {"r2SCAN": -0.4, "HSE06": -0.26}, "electron_barrier_shift_eV": {"r2SCAN": -0.1, "HSE06": -0.11}}, {"relaxed_in": "r2SCAN", "place": "the interior of CoSi₂", "sort": "in place of Co", "height_over_the_boundary_A": 8.3, "neighbours": "8 Si at 2.39 to 2.41 Å", "replaces_atom": 131, "counts_as_the_interface": false, "energy_eV": {"r2SCAN": 0.05}}, {"relaxed_in": "r2SCAN", "place": "the interior of CoSi₂", "sort": "as an interstitial", "height_over_the_boundary_A": 8.3, "neighbours": "8 Si at 2.47 to 2.48 Å and 6 Co at 2.52 to 2.67 Å", "counts_as_the_interface": false, "energy_eV": {"r2SCAN": 1.31}}, {"relaxed_in": "r2SCAN", "place": "the interior of CoSi₂", "sort": "as an interstitial", "height_over_the_boundary_A": 10.9, "neighbours": "8 Si at 2.45 to 2.46 Å and 6 Co at 2.51 to 2.69 Å", "counts_as_the_interface": false, "energy_eV": {"r2SCAN": 1.28, "HSE06": 1.33}}], "change_in_an_electrons_potential_energy": {"about": "In r²SCAN, with the dopant on that lowest site: the median over the other atoms in slices of 4 Å, against the deep atoms of Si.", "height_over_the_boundary_A": [-30, -26, -22, -18, -14, -10, -6, -2, 2, 6, 10, 14], "eV": [0.0, 0.0, 0.0, 0.0, 0.0, 0.0, 0.0, -0.01, -0.13, -0.01, 0.0, 0.0]}, "structures": {"about": "Cartesian positions in Å, both relaxed in r²SCAN. The doped one has the lowest site at the interface, and began with the dopant in a hole of the clean one. Atoms count from 1.", "cell": [[7.6993, 0.0, 0.0], [0.0, 7.6993, 0.0], [0.0, 0.0, 59.48]], "boundary_z": 38.18, "held_atoms": [1, 2, 9, 10, 17, 18, 25, 26, 33, 34, 35, 36, 37, 38, 39, 40, 146, 147, 148, 154, 155, 156, 162, 163, 164, 170, 171, 172], "clean": ["Si 1.599 5.771 7.873", "Si 1.946 7.696 9.159", "Si 3.868 3.846 10.517", "Si 3.832 5.771 11.877", "Si 5.757 1.921 13.237", "Si 5.760 3.846 14.598", "Si 7.685 7.695 15.959", "Si 7.686 1.921 17.321", "Si 1.598 1.921 7.873", "Si 1.947 3.846 9.159", "Si 3.867 7.696 10.517", "Si 3.832 1.921 11.877", "Si 5.757 5.771 13.238", "Si 5.760 7.696 14.598", "Si 7.686 3.845 15.959", "Si 7.686 5.770 17.320", "Si 5.449 5.771 7.873", "Si 5.796 7.695 9.159", "Si 0.018 3.846 10.518", "Si 7.681 5.771 11.877", "Si 1.907 1.921 13.237", "Si 1.911 3.846 14.598", "Si 3.836 7.695 15.959", "Si 3.837 1.921 17.321", "Si 5.449 1.921 7.873", "Si 5.797 3.846 9.158", "Si 0.018 7.695 10.518", "Si 7.681 1.921 11.877", "Si 1.907 5.771 13.238", "Si 1.911 7.696 14.598", "Si 3.836 3.845 15.959", "Si 3.837 5.770 17.320", "H 0.125 5.770 7.671", "H 2.165 5.771 6.500", "H 2.165 1.922 6.500", "H 0.125 1.922 7.671", "H 3.975 5.770 7.671", "H 6.015 5.771 6.500", "H 3.975 1.921 7.671", "H 6.015 1.921 6.500", "Si 1.912 5.770 18.681", "Si 1.913 7.694 20.043", "Si 3.838 3.846 21.404", "Si 3.840 5.770 22.767", "Si 5.765 1.920 24.123", "Si 5.766 3.842 25.487", "Si 7.691 7.698 26.848", "Si 7.692 1.920 28.217", "Si 1.918 5.770 29.559", "Si 1.920 7.683 30.931", "Si 3.845 3.857 32.292", "Si 1.912 1.920 18.682", "Si 1.913 3.846 20.042", "Si 3.838 7.694 21.404", "Si 3.840 1.920 22.763", "Si 5.765 5.770 24.129", "Si 5.766 7.697 25.487", "Si 7.691 3.841 26.848", "Si 7.692 5.770 28.201", "Si 1.918 1.920 29.581", "Si 1.920 3.857 30.931", "Si 3.845 7.683 32.292", "Si 5.762 5.770 18.681", "Si 5.763 7.694 20.043", "Si 7.688 3.846 21.404", "Si 7.689 5.770 22.767", "Si 1.915 1.920 24.123", "Si 1.916 3.842 25.487", "Si 3.841 7.699 26.848", "Si 3.843 1.920 28.217", "Si 5.768 5.770 29.559", "Si 5.769 7.682 30.931", "Si 7.694 3.857 32.292", "Si 5.762 1.921 18.682", "Si 5.763 3.846 20.043", "Si 7.688 7.694 21.404", "Si 7.689 1.920 22.763", "Si 1.915 5.770 24.128", "Si 1.916 7.697 25.487", "Si 3.842 3.841 26.848", "Si 3.843 5.770 28.201", "Si 5.768 1.920 29.581", "Si 5.769 3.857 30.931", "Si 7.694 7.683 32.292", "Si 3.846 5.770 33.680", "Si 5.771 1.920 34.978", "Si 5.773 3.821 36.381", "Si 7.698 0.709 37.637", "Si 3.846 1.920 33.625", "Si 5.771 5.770 35.058", "Si 5.773 0.019 36.381", "Si 7.698 3.131 37.637", "Si 7.696 5.770 33.680", "Si 1.921 1.920 34.978", "Si 1.923 3.821 36.381", "Si 3.848 0.709 37.637", "Si 7.696 1.920 33.625", "Si 1.921 5.770 35.058", "Si 1.923 0.019 36.381", "Si 3.848 3.131 37.637", "Co 5.773 3.785 38.724", "Si 7.698 3.821 40.020", "Si 5.776 5.769 39.961", "Co 3.849 1.920 41.366", "Si 5.774 1.919 42.620", "Si 3.850 3.871 42.597", "Co 1.926 7.679 43.889", "Co 5.773 0.054 38.724", "Si 7.698 0.018 40.020", "Si 5.774 1.920 40.096", "Co 3.851 5.769 41.255", "Si 5.775 5.769 42.556", "Si 3.850 7.667 42.597", "Co 1.926 3.858 43.888", "Co 1.924 3.786 38.724", "Si 3.849 3.821 40.020", "Si 1.926 5.769 39.961", "Co 7.699 1.919 41.366", "Si 1.925 1.919 42.620", "Si 7.700 3.871 42.597", "Co 5.775 7.679 43.889", "Co 1.924 0.054 38.724", "Si 3.849 0.018 40.020", "Si 1.925 1.920 40.096", "Co 7.700 5.769 41.256", "Si 1.926 5.769 42.556", "Si 7.700 7.667 42.597", "Co 5.775 3.858 43.888", "Si 3.850 -0.003 45.192", "Si 1.925 1.919 45.200", "Co 7.700 5.769 46.493", "Si 3.850 3.841 45.192", "Si 1.925 5.769 45.202", "Co 7.700 1.919 46.500", "Si 7.700 -0.003 45.192", "Si 5.775 1.919 45.200", "Co 3.850 5.769 46.493", "Si 7.700 3.841 45.192", "Si 5.775 5.769 45.202", "Co 3.850 1.919 46.500", "Si 1.925 5.768 47.794", "Si 7.699 7.688 47.800", "Co 5.775 3.844 49.102", "Si 7.699 3.842 50.396", "Si 5.774 5.768 50.394", "Co 3.849 1.918 51.686", "Si 5.774 1.919 52.980", "Si 3.849 3.843 52.980", "Si 1.925 1.919 47.794", "Si 7.699 3.849 47.800", "Co 5.775 7.693 49.102", "Si 7.699 7.694 50.396", "Si 5.774 1.919 50.393", "Co 3.849 5.768 51.686", "Si 5.774 5.768 52.980", "Si 3.849 7.693 52.980", "Si 5.775 5.768 47.794", "Si 3.850 7.688 47.800", "Co 1.925 3.844 49.102", "Si 3.850 3.842 50.396", "Si 1.924 5.768 50.394", "Co 0.000 1.918 51.686", "Si 1.924 1.919 52.980", "Si 0.000 3.843 52.980", "Si 5.775 1.919 47.795", "Si 3.850 3.849 47.800", "Co 1.925 7.693 49.102", "Si 3.850 7.694 50.396", "Si 1.924 1.919 50.393", "Co 0.000 5.768 51.686", "Si 1.924 5.768 52.980", "Si 0.000 7.693 52.980"], "doped": ["Si 1.599 5.771 7.873", "Si 1.946 7.696 9.159", "Si 3.868 3.846 10.517", "Si 3.831 5.771 11.876", "Si 5.757 1.922 13.235", "Si 5.760 3.846 14.596", "Si 7.685 7.697 15.956", "Si 7.686 1.922 17.317", "Si 1.598 1.921 7.874", "Si 1.947 3.846 9.159", "Si 3.867 7.696 10.517", "Si 3.831 1.921 11.876", "Si 5.757 5.771 13.236", "Si 5.760 7.696 14.596", "Si 7.685 3.847 15.956", "Si 7.686 5.772 17.316", "Si 5.449 5.771 7.873", "Si 5.796 7.695 9.159", "Si 0.018 3.846 10.517", "Si 7.681 5.771 11.876", "Si 1.907 1.922 13.235", "Si 1.910 3.846 14.596", "Si 3.835 7.697 15.956", "Si 3.836 1.922 17.317", "Si 5.449 1.921 7.873", "Si 5.797 3.846 9.158", "Si 0.018 7.696 10.517", "Si 7.681 1.921 11.876", "Si 1.907 5.771 13.236", "Si 1.910 7.696 14.596", "Si 3.835 3.847 15.956", "Si 3.836 5.772 17.316", "H 0.125 5.770 7.671", "H 2.165 5.771 6.500", "H 2.165 1.922 6.500", "H 0.125 1.922 7.671", "H 3.975 5.770 7.671", "H 6.015 5.771 6.500", "H 3.975 1.921 7.671", "H 6.015 1.921 6.500", "Si 1.911 5.772 18.676", "Si 1.912 7.696 20.037", "Si 3.837 3.848 21.398", "Si 3.838 5.773 22.760", "Si 5.764 1.923 24.118", "Si 5.764 3.846 25.480", "Si 7.689 7.701 26.842", "Si 7.690 1.924 28.209", "Si 1.917 5.773 29.555", "Si 1.919 7.690 30.924", "Si 3.842 3.855 32.289", "Si 1.911 1.922 18.677", "Si 1.912 3.848 20.037", "Si 3.837 7.697 21.398", "Si 3.838 1.923 22.758", "Si 5.763 5.773 24.121", "Si 5.764 7.700 25.480", "Si 7.689 3.846 26.842", "Si 7.690 5.773 28.198", "Si 1.917 1.923 29.570", "Si 1.919 3.857 30.923", "Si 3.842 7.691 32.290", "Si 5.761 5.772 18.676", "Si 5.762 7.696 20.037", "Si 7.687 3.848 21.398", "Si 7.688 5.773 22.760", "Si 1.913 1.923 24.118", "Si 1.914 3.846 25.480", "Si 3.839 7.701 26.840", "Si 3.840 1.924 28.206", "Si 5.764 5.773 29.555", "Si 5.764 7.690 30.924", "Si 7.691 3.855 32.280", "Si 5.761 1.922 18.677", "Si 5.762 3.848 20.037", "Si 7.687 7.697 21.398", "Si 7.688 1.923 22.757", "Si 1.913 5.773 24.121", "Si 1.914 7.700 25.480", "Si 3.839 3.846 26.840", "Si 3.840 5.773 28.195", "Si 5.764 1.923 29.570", "Si 5.764 3.856 30.923", "Si 7.691 7.691 32.280", "Si 3.842 5.773 33.670", "Si 5.774 1.924 34.984", "Si 5.789 3.836 36.379", "Si 7.694 0.706 37.670", "Si 3.843 1.924 33.636", "Si 5.773 5.773 35.039", "Si 5.789 0.010 36.378", "Si 7.694 3.137 37.669", "Si 7.692 5.773 33.657", "Si 1.911 1.924 34.985", "Si 1.899 3.836 36.379", "Si 3.844 0.701 37.614", "Si 7.692 1.924 33.622", "Si 1.913 5.773 35.039", "Si 1.899 0.011 36.378", "Si 3.844 3.142 37.613", "Co 5.735 3.889 38.714", "Si 7.694 3.853 40.020", "Si 5.859 5.770 40.023", "Co 3.846 1.921 41.374", "Si 5.782 1.921 42.592", "Si 3.846 3.874 42.601", "Co 1.928 7.688 43.889", "Co 5.736 -0.047 38.713", "Si 7.695 -0.011 40.020", "Si 5.773 1.920 39.999", "Co 3.845 5.771 41.232", "Si 5.752 5.770 42.577", "Si 3.846 7.667 42.601", "Co 1.928 3.853 43.890", "Co 1.953 3.889 38.714", "Si 3.845 3.750 40.058", "Si 1.831 5.770 40.023", "Co 7.695 1.921 41.317", "Si 1.910 1.921 42.593", "Si 7.696 3.845 42.609", "Co 5.765 7.687 43.889", "Co 1.953 -0.048 38.713", "Si 3.845 0.092 40.058", "Si 1.918 1.920 39.999", "Co 7.695 5.771 41.344", "Si 1.939 5.770 42.577", "Si 7.696 7.697 42.608", "Co 5.765 3.853 43.890", "Si 3.846 0.002 45.197", "Si 1.921 1.920 45.196", "Co 7.697 5.769 46.490", "Si 3.846 3.838 45.197", "Si 1.921 5.770 45.203", "Co 7.697 1.920 46.505", "Si 7.696 0.002 45.192", "Si 5.773 1.920 45.196", "Co 3.847 5.769 46.486", "Si 7.696 3.838 45.192", "Si 5.773 5.770 45.203", "Co 3.847 1.920 46.501", "Si 1.924 5.769 47.791", "Si 7.697 7.687 47.798", "Co 5.772 3.846 49.102", "Si 7.698 3.842 50.396", "Si 5.774 5.769 50.394", "Co 3.849 1.918 51.686", "Si 5.774 1.919 52.980", "Si 3.850 3.843 52.980", "Si 1.925 1.919 47.795", "Si 7.697 3.851 47.798", "Co 5.772 7.691 49.101", "Si 7.698 7.694 50.396", "Si 5.773 1.919 50.393", "Co 3.849 5.768 51.686", "Si 5.774 5.768 52.980", "Si 3.850 7.693 52.980", "Si 5.770 5.769 47.791", "Si 3.848 7.688 47.798", "Co 1.923 3.846 49.102", "Si 3.848 3.841 50.397", "Si 1.924 5.768 50.395", "Co 0.000 1.918 51.686", "Si 1.924 1.919 52.980", "Si 0.000 3.843 52.980", "Si 5.769 1.919 47.795", "Si 3.848 3.850 47.798", "Co 1.923 7.691 49.101", "Si 3.848 7.695 50.396", "Si 1.924 1.919 50.393", "Co 0.000 5.768 51.686", "Si 1.924 5.768 52.980", "Si 0.000 7.693 52.980", "Cu 3.846 5.772 38.576"]}, "notes_on_the_results": {"warnings": ["At the interface r²SCAN puts Cu 0.40 eV lower in place of Co, so the main values aren't those of its lowest site.", "On some of the other sites r²SCAN's Fermi level reaches a band edge, which limits their shifts.", "Inside CoSi₂, r²SCAN puts Cu 1.23 eV lower in place of Co, so the main value from there isn't counted from its lowest site.", "In r²SCAN the segregation energy from CoSi₂ changes by +0.18 eV at the lower density, so the main value isn't a lone dopant's.", "1 of the relaxed structures had rearranged the cell in a way that also lowers the clean one, and was set aside. So the clean structure isn't the lowest of its composition."]}, "run_times": ["r²SCAN relaxation in our DFT code, 40 runs (172 to 345 atoms): 124 to 829 s each on 16 vCPUs (AMD EPYC).", "search of the dopant's sites with the learned potential PET-MAD (172 atoms): 650 s on 16 vCPUs (AMD EPYC).", "r²SCAN single point in our DFT code, 25 runs (2 to 344 atoms): 3 to 664 s each on 16 vCPUs (AMD EPYC).", "run in our DFT code that needed a larger machine, 2 runs (172 atoms): 448 to 458 s each on 32 vCPUs (AMD EPYC).", "HSE06 single point in our DFT code, 5 runs (172 to 173 atoms): 519 to 656 s each on 60 vCPUs (Intel Xeon).", "HSE06 single point in our DFT code, 5 runs (172 to 173 atoms): 307 to 390 s each on 32 vCPUs (AMD EPYC).", "HSE06 single point in our DFT code (2 atoms): 7 s on 16 vCPUs (AMD EPYC).", "HSE06 single point in our DFT code (3 atoms): 41 s on 16 vCPUs (AMD EPYC).", "r²SCAN single point in our DFT code, 3 runs (345 atoms): 342 to 484 s each on 32 vCPUs (AMD EPYC).", "r²SCAN band edges of a bulk crystal in our DFT code, 2 runs (2 atoms): 5 s each on 16 vCPUs (AMD EPYC).", "HSE06 band edges of a bulk crystal in our DFT code (2 atoms): 7 s on 16 vCPUs (AMD EPYC)."]}